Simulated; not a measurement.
{"formula": "K10PbHf3Mo12O48", "space_group": "R-3", "property": "effective masses", "method": {"name": "r²SCAN without spin–orbit coupling or phonons, as the bare bands' conductivity masses, averaged over each edge's carriers at 300 K", "program": "The DFT code and BoltzTraP2 26.3.1"}, "notes": ["A carrier's mass is the harmonic mean over directions.", "The distance to the next band is the least at one k-point, among the states within 0.1 eV of the edge.", "A density-of-states mass gives the effective density of states at 300 K, and can lie under the conductivity mass where a band isn't parabolic.", "Spin–orbit coupling on its heavy atoms can change the masses markedly.", "Values are capped at 50 mₑ. A heavier mass is only rough, and the interpolation's noise can make it far too light.", "Coordinates of k are in the reciprocal axes of the conventional cell.", "The remaining notes are on the crystal's structure and ground state.", "In a wide-gap oxide of Ti, V, Nb, Ta, Mo or W, the gap in r²SCAN is typically 0 to 15% below the measured edge of absorption, by our tests."], "caution": "Some of these results are doubtful; see the notes after them.", "values": {"electron_mass_mₑ": 11, "electron_masses_by_direction_mₑ": {"in the ab plane": 7.3, "along c": "over 50"}, "electron_density_of_states_mass_mₑ": 9.7, "effective_density_of_conduction_states_at_300_K_per_cm3": 7.6e+20, "conduction_bottom_at": "zone-boundary point k = (0.5, 0, 0.5)", "distance_to_the_next_conduction_band_eV": 0.0, "hole_mass_mₑ": "over 50", "hole_masses_by_direction_mₑ": {"in the ab plane": "over 50", "along c": "over 50"}, "hole_density_of_states_mass_mₑ": 14, "effective_density_of_valence_states_at_300_K_per_cm3": 1.3e+21, "valence_top_at": "Γ", "distance_to_the_next_valence_band_eV": 0.88}, "structure": {"cell": {"a": 10.66, "c": 38.06}, "sites": [["K", "6c", 0, 0, 0.1185], ["K", "6c", 0, 0, 0.348], ["K", "18f", 0.0208, 0.4016, 0.2525], ["Pb", "3a", 0, 0, 0], ["Hf", "3b", 0, 0, 0.5], ["Hf", "6c", 0, 0, 0.251], ["Mo", "18f", 0.0121, 0.3707, 0.3695], ["Mo", "18f", 0.0277, 0.6054, 0.863], ["O", "18f", 0.0101, 0.3064, 0.6575], ["O", "18f", 0.0198, 0.7648, 0.153], ["O", "18f", 0.0078, 0.8366, 0.9538], ["O", "18f", 0.0265, 0.7493, 0.8833], ["O", "18f", 0.0302, 0.2296, 0.3877], ["O", "18f", 0.0668, 0.1805, 0.4686], ["O", "18f", 0.062, 0.1791, 0.7184], ["O", "18f", 0.0771, 0.1825, 0.2189]], "relaxed_in": "r²SCAN", "starting_structure": "a calculated one from the Materials Project"}, "ground_state": {"method": "r²SCAN", "program": "dft", "energy_above_hull_meV_per_atom": 12, "magnetic_order": "none"}, "notes_on_the_results": {"notes": ["Electrons, whose edge lies at the zone-boundary point k = (0.5, 0, 0.5): 7.29 mₑ in the ab plane and 930 along c, with a harmonic mean of 10.9. Their density-of-states mass, with all bands and valleys, is 9.70 mₑ. At the edge's own wavevector, the next band lies 0.09 eV higher. Among the states within 0.1 eV of the edge, that vertical distance falls to zero.", "The valence band comes within 0.02 eV of its top at the zone-boundary point k = (0.5, 0, 0.5) too.", "Holes, whose edge lies at Γ: 860 mₑ in the ab plane and 3300 along c, with a harmonic mean of 1100. Their band comes within 0.02 eV of that edge at the zone-boundary point k = (0.5, 0, 0.5), where the gap counts as direct. Their density-of-states mass, with all bands and valleys, is 13.7 mₑ. At the edge's own wavevector, the next band lies 0.88 eV lower. Among the states within 0.1 eV of the edge, that vertical distance is no smaller.", "The interpolation failed our checks on a uniform k-mesh of 64 points, so these masses are from one of 196, with any finer points near the band edges."], "on_the_method": {"known_error": "We have no test on bands as narrow as its electrons' and holes', whose masses depend strongly on the functional, and whose real carriers often hop as small polarons."}}, "run_times": {"this_property": ["r²SCAN single point with band energies, 8 runs (74 atoms, 16 k-points): from 34 s (bands at 14 k-points) to 14 min (bands at 320 k-points) on 16 vCPUs, summing to 51 min.", "BoltzTraP2, band interpolation and Boltzmann transport, 2 runs (74 atoms, 10 bands): 2 s (50 irreducible k-points) and 4 s (251 irreducible k-points) on 4 vCPUs (AMD EPYC).", "Together these used 14 vCPU-hours."]}}